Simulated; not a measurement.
{"film": "Rh", "face": "Rh(100)", "precursor": "Rh(MeCp)(chd)", "co_reactants": ["H2O"], "abbreviations": {"MeCpH": "1-methylcyclopentadiene, C6H8", "MeCp": "methylcyclopentadienyl, C6H7", "chd": "1,3-cyclohexadiene, C6H8", "C6H6": "benzene, C6H6"}, "about": "A calculated cycle of thermal atomic layer deposition (ALD), in growth on one face of the film itself, so it says nothing of nucleation on another material. Its values are calculated, and use a measurement only where they say so. The precursor and the process may never have been tried, and volatility wasn't calculated. * marks an adsorbed species, (g) a gas and (s) a solid. Formulas show which atoms are joined, and no multiple bonds.", "caveat": "In rev-vdW-DF2's tests of this slab with Cl, CO and an adatom, a finer k-mesh than the energies' moved an energy of adsorption by up to 0.01 eV (0.6%), a wider cell (where the site was the same) by 0.007 eV (0.4%), and more held layers by 0.02 eV (1.1%), where the percentages are of those energies' mean size.", "series": ["Thermal ALD on Rh(100) with H2O, in which the metal's precursor changes", "Thermal ALD on Rh(100) from Rh(MeCp)(chd), in which the co-reactant changes", "Thermal ALD from Rh(MeCp)(chd) and H2O, in which the film or its face changes"], "conditions": "Rh(MeCp)(chd) at 10 Pa for 2 s, then H2O at 100 Pa for 10 s, each followed by 5 s in vacuum.", "method": {"slab": "The slab was cut from the crystal at rev-vdW-DF2's lattice (a = 3.811 Å), and is 7.6 Å thick, with its lowest 60% of atoms held. In rev-vdW-DF2 its surface energy is 14% above that of the lowest face that was tried, (111).", "dft": "Plane-wave PAW DFT in our DFT code. Each adsorbed fragment and each step was calculated alone on a slab about 11 to 14 Å wide. Learned potentials proposed poses and paths, and rev-vdW-DF2 gave the structures and the adsorbates' harmonic vibrations. r²SCAN+rVV10, optB88-vdW and RPBE are single points on those. optB88-vdW is close kin to rev-vdW-DF2, so their agreement shows little. RPBE has no dispersion, and can leave a molecule unbound on those structures, which acts as a false barrier to its landing, so its kinetics means little for bulky precursors.", "network": "The steps were listed by rule: the loss of each ligand, the scissions of small fragments, chosen transfers of H and of ligands, and the ways to volatile products. A step outside that list may be faster. A metal complex or silane that any of our cycles doses is taken only in the pose in which it lands, even where a step makes it on the face. Some have a form that is lower by 0.2 to about 2 eV, so such a step can be far too slow. A larger ligand breaks down only by the one or two routes that a rough search with the learned potential PET-MAD found easiest, and takes H in one order. That choice matters: for one Ru precursor, adding other cycles' carbon fragments cut the growth 7 to 600 times, and the precursor's own deposition thousands of times.", "rates": "Harmonic transition-state theory, on the adsorbates' own modes less a saddle's lowest, with those under 50 cm⁻¹ raised to that, and ideal gases with their full entropy. There's no tunnelling, and equivalent paths count once. Diffusion and a molecule's landing in its adsorbed state are assumed to have no barrier. An atom joins or leaves a solid, with no barrier, as a bare adatom. On a flat face a lone one usually lies well above the solid, so the last ligand may leave more easily at a real step or island. A metal atom can also do so with one of the face's O, as at a kink, and in a further run with one halogen. Either can give etching, which may or may not be real. Where DFT's layers of a compound film's own elements, or of Al or Zn, gather into islands, atoms also pass straight between those and the solids, which can speed etching as well as growth, though a step's values are a lone adatom's. Other atoms first have to leave theirs.", "simulation": "Our own mean-field rate equations, with 15 sites a nm² and nothing fitted to measurements, ran from the clean face for up to 100 cycles. Residues can go on building up for thousands, so even a growth that isn't marked as still changing may later fall, or stop. By-products never return, one with a metal, Si or B but no C or H leaves no faster than its vapour pressure in that functional allows (where it isn't also a reactant, and the calculated solids and 100 Pa of O2 can make it up; RPBE's is often many powers of ten above the others', and can give false etching), and the face keeps its structure. In a cycle, residues stay on top and block the face, and a solid that their chemical potentials favour is only noted. The precursor was also run by itself, on the steps that all its cycles on this face share, and once more with its metal's carbides, nitrides, oxides and phosphides free to grow and one atomic layer of the film within reach. Any carbon of its own can also become graphite, with no barrier, in a third such run, and in no other. In those three its own O, and its N except on a nitride, are crowded as its other fragments are. No other solid has a surface of its own, so the model can miss the growth of an oxide that ends a real window. The cycles ended sooner only where they repeated exactly, or were very slow to integrate. Any others are marked as still changing if their deposit varied by over 5% plus 0.005 atoms a nm² in the last 30, unless they swing. A swing's mean can depend on the time steps. Bare foreign adatoms that are under 1e-20 a site name no solid, unless the face also holds islands of them, or bare carbon chains.", "crowding": "A fragment's binding weakens as in DFT's layers of it, or of one with the same two or more atoms other than H, and steeply beyond the densest, which a small cell can make too sharp for a large ligand. Any other, and NH3, is raised by the layer's spreading pressure times its van der Waals footprint, and if it's volatile by at most its binding. Any attraction in DFT's layers is left out, unless single atoms gather into islands. A gas with a calculated vapour pressure counts as volatile above 1e-4 Pa, a sharp switch that can itself start or stop the growth. Only this cycle's own layers lend their curves, so another cycle on this face may crowd the same fragment differently. A molecule that may lie on top of the layer takes almost no room, so one that evaporates slowly can pile up past a layer. A metal complex's saddle is raised as its reactants are, and any other by the mean of its two sides. There are no hydrogen bonds between unlike species, so NH3 and H2O are hindered too much. In 5678 of our rev-vdW-DF2 calculations of a fragment or a saddle in a layer of another, made after this rule was chosen, the mean rise was 0.52 eV, and 0.80 eV by this rule, whose mean error was 0.50 eV (77% of the rises' mean size). 40% of those layers were of O, CO, Cl or F, and 75% on pure metals. A full layer can jam, since a step's products need their whole size in it, which can give a false lack of growth. Growth can be very sensitive to those sizes: making one residue 7% smaller cut one cycle's a hundredfold, and giving fragments that differ only in H their own sizes, in place of one, moved some onsets by over 200 K, in several functionals alike. The model also assumes that H crowds only H, that bare metal atoms crowd only each other, that a co-reactant's own O, N, halogen, Si, B, Al or Zn species crowd only each other (but for O beside a halide or oxide precursor), and that all the rest crowd each other. In DFT's layers those groups do crowd each other. The assumption stands in for a real layer's defects and for reactions on top of it, so the groups' amounts can add up to more than a real face holds. One further run has a single group. Where a layer was calculated in two cells, and its lone fragment binds more strongly in the wider one than in the narrower, that gain is left out, as is any smaller repulsion."}, "checks_against_measurements": ["This model missed our pass mark against published processes (70% of each outcome right, and temperatures within 50 K, better than guessing their median and 75% in order). So did an earlier version, whose cases guided its changes. It ran at its own doses, on flat faces, and is fitted to no case, but wasn't built blind to any. Growth counted, self-limited or not, at any temperature that the paper tried, unless one foreign solid stayed favoured. The figures are rev-vdW-DF2's. Its new cases are too few for a pass. Of 6 processes that grew the metal, it grew it in 3, but all of those are just old cases with one more dose. In 6 that grew an oxide or a nitride, it grew no metal, but nothing else either. For 7 precursors, its temperatures of decomposition were a mean 219 K from the published ones (42% of the absolute temperature; +162 K with its sign), or 120 K (23%; +40 K) if their carbon can become graphite, against 85 K for guessing their median. Many of the published ones are only upper bounds, and one is disputed. On the old cases, which are no test of the changes, it grew the metal in 19 of the 24 that did (RPBE in 4, and rev-vdW-DF2 in 2 if every adsorbate crowds every other), and wrongly in 3 of the 11 that didn't. It was off by 78 K (16%; +58 K) in 18 lowest reported temperatures of growth, against 47 K for guessing, and by 267 K (50%; +255 K) in 8 of decomposition, or 126 K (24%; +37 K) with graphite, against 86 K. Temperatures outside 50 to 650 °C count as those ends, and without graphite 9 of the 15 precursors didn't decompose below 650 °C. Most of the processes that grew the metal burn the ligands of Ru, Rh or Ir, and none confirms the model's growth from a chloride, or of a silicide or an aluminide.", "The model also missed our pass mark on published processes for Co, Cu, Ni, Pt, W and four nitrides, with no silicide or aluminide among them. They were listed beforehand, but the model was then changed after runs on closely related cycles, and a few weren't calculated. In rev-vdW-DF2 it grew the metal in 13 of 15 that did (7 if every adsorbate crowds every other, and 4 in RPBE), though two of those were only a Cu precursor's own decomposition. The count stayed at 13 until more of nitrogen's steps were added, which made it 14, but that came after these results had been seen, so the gain is no test. It grew the metal in just 2 of 12 more that had been set aside as poorer tests. It grew a conducting nitride in 2 of 10 that did, and only from 450 °C. Of 28 that gave an oxide, another nitride or nothing, it wrongly grew the conductor in 11 (4 with that crowding), and nothing in 14. With O₂ or O₃ as the only co-reactant, all 12 processes of Co, Cu, Ni and W really gave oxides, but it gave the metal in 7. It was off by a mean 122 K (23% of the absolute temperature; +89 K with its sign) in 11 lowest reported temperatures of growth, most of all on the nitrides, against 79 K for guessing their median. In 11 temperatures of decomposition, many only bounds and none on Cu or Ni, it was off by 264 K (51%; +264 K), or 135 K (26%; +84 K) with graphite, against 66 K. Those figures count as 650 °C the 2 that didn't grow below that, and the 7 that didn't decompose (1 with graphite).", "Against the tabulated enthalpies of 26 whole reactions of 12 precursors (halides, carbonyls and RuO₄), for each molecule of precursor, the mean absolute error was 1.57 eV (47% of the mean size) in rev-vdW-DF2, 1.59 (47%) in r²SCAN+rVV10, 1.94 (57%) in optB88-vdW and 1.76 (52%) in RPBE. Every one was too far uphill in every method, so the methods' spread doesn't show this error. VASP repeated three of them in all but RPBE, and was a further 0.05 to 0.36 eV uphill (2% to 13% of the error). In rev-vdW-DF2, 93 differences between them of over 0.3 eV (5.1 on average) were 15% off, and 95% had the right sign. So rev-vdW-DF2 missed our pass mark (0.5 eV and 15%). For 3 that burn two precursors' ligands, the mean absolute error was 5.53 eV (8.9% of the mean size) in rev-vdW-DF2, 4.46 (7.1%) in r²SCAN+rVV10, 5.67 (9.1%) in optB88-vdW and 4.88 (7.8%) in RPBE. So rev-vdW-DF2 missed our pass mark (the same).", "Against 15 barriers of small molecules on Ru, Rh, Ir and NiAl, derived from measurements (three are those of functionals that match molecular beams, one of them RPBE), the mean absolute error was 0.41 eV (46% of the mean size) in rev-vdW-DF2, 0.50 (55%) in r²SCAN+rVV10, 0.35 (39%) in optB88-vdW and 0.16 (18%) in RPBE. On average rev-vdW-DF2 put the 7 from the gas 0.56 eV (77%) too low, the 5 splittings on the surface 0.29 eV (31%) too low and the 3 recombinations 0.28 eV (22%) too high. In rev-vdW-DF2, 29 differences between them of over 0.2 eV (0.87 on average) were 58% off, and 86% had the right sign. So rev-vdW-DF2 missed our pass mark (0.2 eV and 25%, with differences under 50% off and 85% right in sign). RPBE met it. Trends between faces are barely tested. No measured case had a halogen, a precursor or a large ligand, or was on Mo or a silicide.", "Against 9 binding energies of H, O and small molecules on Ru, Rh and Ir, derived from measurements, the mean absolute error was 0.33 eV (29% of the mean size) in rev-vdW-DF2, 0.49 (43%) in r²SCAN+rVV10, 0.33 (29%) in optB88-vdW and 0.29 (25%) in RPBE. In rev-vdW-DF2, all of them were too strong. RPBE's error is mostly that of NH₃ and two alkanes, which it binds too weakly or not at all. In rev-vdW-DF2, 7 differences between them of over 0.2 eV (0.61 on average) were 25% off, and 100% had the right sign. So rev-vdW-DF2 missed our pass mark (0.2 eV and 25%, with differences under 50% off and 85% right in sign). Trends between faces are barely tested. No measured case had a halogen, a precursor or a large ligand, or was on Mo or a compound."], "this_network": {"fragments": 97, "steps": {"with a saddle": 128, "with no saddle on their lowest proposed path": 1, "with an estimated top": 3}, "layers": 12}, "how_steps_are_given": "Each functional's list is the reaction energy and the barrier (electronic, in eV), and log10 of the rate constant per second at 200, 300 and 400 °C. All are for the bare face, and count from reactants that lie apart, so crowding changes them. A rate is the constant times each reactant's coverage, and a landing's is for one site at its dose's pressure. The bonds and the prefactor are rev-vdW-DF2's, and the prefactor goes with the electronic barrier at 300 °C. The lists of fastest steps rank only scissions, chosen transfers and desorption, and not additions or most other reverse steps, which may be faster.", "cycle": {"simulation": "rev-vdW-DF2's at 325 °C", "outcome": "self-limited growth", "its last cycle's balance for each Rh atom, to two figures, without traces but with side reactions, which an endless supply of gas can make huge": "Rh(MeCp)(chd)(g) + 12 H2O(g) → Rh(s) + 0.95 C6H6(g) + 6.1 CO2(g) + 0.2 CO(g) + 17 H2(g)", "route": "One closed route along that cycle's net flows, for one unit of Rh. Others run beside it, so its net reaction needn't be the balance.", "net": {"reaction": "Rh(MeCp)(chd)(g) + 12 H2O(g) → Rh(s) + C6H6(g) + 6 CO2(g) + 33/2 H2(g)", "electronic energy, and free energy at 200, 300 and 400 °C with each gas at 1 bar, in eV": {"rev-vdW-DF2": [5.18, -3.22, -4.36, -5.55], "r²SCAN+rVV10": [6.54, -1.87, -3.01, -4.19], "optB88-vdW": [4.41, -3.99, -5.13, -6.32], "RPBE": [4.52, -3.88, -5.02, -6.21]}, "agreement": "The functionals agree on the sign at 300 °C, where they differ by up to 2.12 eV, or 48% of its mean size.", "by_other_methods": {"about": "Enthalpy at 298 K, partly from measurement. The gases and the solid's free atoms are in each method, in Gaussians, with rev-vdW-DF2's vibrations. The atoms condense by their elements' measured enthalpies of sublimation (CRC Handbook, 2000), and a compound forms from its elements in rev-vdW-DF2. It has no spin–orbit coupling, whose lowering of a heavy atom would put deposition further downhill. No rate or simulation uses it. Against the tabulated enthalpies of 12 reductions of gaseous halides and oxides by H₂, the mean absolute error was 0.46 eV (20% of the mean size) in ωB97M-V, 0.55 (23%) in ωB97M(2) and 0.35 (15%) in CCSD(T). So ωB97M-V missed our pass mark (0.5 eV and 15%). On the 26 reactions by which the slabs' methods were checked, the mean absolute error was 0.72 eV (21% of the mean size) in ωB97M-V, 0.85 (25%) in ωB97M(2) and 0.32 (9.4%) in CCSD(T). On the 3 that burn ligands, the mean absolute error was 1.68 eV (2.7% of the mean size) in ωB97M-V, 1.68 (2.7%) in ωB97M(2) and 0.32 (2.1%) in CCSD(T) (on the 1 that gave a value). No scored case had Rh or Ir.", "enthalpy_at_25_°C_eV": {"CCSD(T)": 4.78, "ωB97M-V": 4.28, "ωB97M(2)": 4.57}}}, "doses": [{"dose": "Rh(MeCp)(chd)", "sum": "Rh(MeCp)(chd)(g) → Rh(s) + C6H6(g) + CCHCHCC* + 7/2 H2(g) + C*", "steps": [{"step": "Rh(MeCp)(chd)(g) → Rh(MeCp)(chd)*", "rev-vdW-DF2": [-1.75, 0.0, 3.7, 3.7, 3.6], "r²SCAN+rVV10": [-2.19, 0.0, 3.7, 3.7, 3.6], "optB88-vdW": [-1.73, 0.0, 3.7, 3.7, 3.6], "RPBE": [0.17, 0.17, -2.4, -2.0, -1.7]}, {"step": "Rh(MeCp)(chd)* → Rh(cyclo[C(CH2)CHCHCHCH])(chd)* + H*", "rev-vdW-DF2": [-3.13, 0.34, 10.1, 10.6, 10.9], "r²SCAN+rVV10": [-3.48, 0.31, 10.4, 10.8, 11.1], "optB88-vdW": [-3.04, 0.42, 9.2, 9.8, 10.3], "RPBE": [-1.87, 0.43, 9.1, 9.8, 10.2], "bonds_at_the_saddle": "C–H 1.41 Å", "log10_prefactor": 13.6}, {"step": "Rh(cyclo[C(CH2)CHCHCHCH])(chd)* → Rh(chd)* + cyclo[C(CH2)CHCHCHCH]*", "rev-vdW-DF2": [-0.13, 0.19, 10.6, 10.9, 11.1], "r²SCAN+rVV10": [-0.15, 0.13, 11.1, 11.4, 11.5], "optB88-vdW": [-0.15, 0.21, 10.3, 10.7, 10.9], "RPBE": [-0.26, 0.21, 10.4, 10.7, 10.9], "bonds_at_the_saddle": "Rh–C 2.87 Å", "log10_prefactor": 12.5}, {"step": "Rh(chd)* → Rh(cyclo[CH2CHCHCHCHCH])* + H*", "rev-vdW-DF2": [-0.57, 0.77, 5.8, 7.1, 8.0], "r²SCAN+rVV10": [-0.71, 0.79, 5.7, 7.0, 7.9], "optB88-vdW": [-0.49, 0.83, 5.2, 6.6, 7.6], "RPBE": [-0.19, 0.74, 6.2, 7.4, 8.3], "bonds_at_the_saddle": "C–H 1.45 Å", "log10_prefactor": 13.9}, {"step": "Rh(cyclo[CH2CHCHCHCHCH])* → Rh* + cyclo[CH2CHCHCHCHCH]*", "rev-vdW-DF2": [-0.18, 0.28, 9.4, 10.0, 10.4], "r²SCAN+rVV10": [-0.13, 0.3, 9.2, 9.8, 10.2], "optB88-vdW": [-0.21, 0.25, 9.7, 10.2, 10.6], "RPBE": [-0.29, 0.24, 9.8, 10.3, 10.7], "bonds_at_the_saddle": "Rh–C 3.33 Å", "log10_prefactor": 12.4}, {"step": "cyclo[CH2CHCHCHCHCH]* → C6H6* + H*", "rev-vdW-DF2": [-0.82, 0.22, 10.7, 11.0, 11.2], "r²SCAN+rVV10": [-0.93, 0.18, 11.1, 11.3, 11.5], "optB88-vdW": [-0.77, 0.28, 10.1, 10.5, 10.8], "RPBE": [-0.71, 0.29, 10.0, 10.4, 10.7], "bonds_at_the_saddle": "C–H 1.22 Å", "log10_prefactor": 12.9}, {"step": "cyclo[C(CH2)CHCHCHCH]* → cyclo[C(CH)CHCHCHCH]* + H*", "rev-vdW-DF2": [0.28, 0.84, 5.6, 6.9, 7.8], "r²SCAN+rVV10": [0.23, 0.83, 5.7, 6.9, 7.8], "optB88-vdW": [0.39, 0.95, 4.4, 5.9, 7.0], "RPBE": [0.46, 1.0, 3.9, 5.4, 6.6], "bonds_at_the_saddle": "C–H 1.64 Å", "log10_prefactor": 14.3}, {"step": "C6H6* → C6H6(g)", "rev-vdW-DF2": [2.91, 2.91, -13.9, -8.6, -4.8], "r²SCAN+rVV10": [3.36, 3.36, -18.7, -12.5, -8.2], "optB88-vdW": [2.76, 2.76, -12.3, -7.2, -3.7], "RPBE": [1.21, 1.21, 4.2, 6.4, 7.9], "log10_prefactor": 17.0}, {"step": "cyclo[C(CH)CHCHCHCH]* → cyclo[C(C)CHCHCHCH]* + H*", "rev-vdW-DF2": [-0.06, 0.57, 8.4, 9.2, 9.9], "r²SCAN+rVV10": [-0.17, 0.51, 8.9, 9.7, 10.3], "optB88-vdW": [0.02, 0.64, 7.6, 8.6, 9.3], "RPBE": [0.0, 0.62, 7.8, 8.7, 9.4], "bonds_at_the_saddle": "C–H 1.56 Å", "log10_prefactor": 14.2}, {"step": "cyclo[C(C)CHCHCHCH]* → CHCHCHCHCC*", "rev-vdW-DF2": [0.12, 0.81, 4.8, 6.3, 7.3], "r²SCAN+rVV10": [0.04, 0.8, 4.9, 6.3, 7.4], "optB88-vdW": [0.1, 0.83, 4.6, 6.1, 7.1], "RPBE": [0.13, 0.82, 4.7, 6.2, 7.2], "bonds_at_the_saddle": "C–C 1.96 Å", "log10_prefactor": 13.4}, {"step": "CHCHCHCHCC* → CCHCHCHCC* + H*", "rev-vdW-DF2": [-0.1, 0.63, 8.2, 9.2, 9.8], "r²SCAN+rVV10": [-0.1, 0.61, 8.5, 9.4, 10.0], "optB88-vdW": [-0.06, 0.76, 6.9, 8.0, 8.9], "RPBE": [-0.23, 0.72, 7.3, 8.4, 9.2], "bonds_at_the_saddle": "C–H 1.54 Å", "log10_prefactor": 14.7}, {"step": "CCHCHCHCC* → CCCHCHCC* + H*", "rev-vdW-DF2": [-0.16, 0.51, 8.7, 9.4, 9.9], "r²SCAN+rVV10": [-0.34, 0.38, 10.0, 10.5, 10.9], "optB88-vdW": [-0.03, 0.66, 7.1, 8.1, 8.8], "RPBE": [0.14, 0.81, 5.5, 6.7, 7.6], "bonds_at_the_saddle": "C–H 1.55 Å", "log10_prefactor": 13.9}, {"step": "CCCHCHCC* → CCHCHCC* + C*", "rev-vdW-DF2": [-0.12, 1.32, 0.1, 2.5, 4.2], "r²SCAN+rVV10": [-0.11, 1.41, -0.8, 1.7, 3.5], "optB88-vdW": [-0.09, 1.33, 0.0, 2.4, 4.1], "RPBE": [-0.21, 1.23, 1.1, 3.3, 4.9], "bonds_at_the_saddle": "C–C 1.92 Å", "log10_prefactor": 14.1}, {"step": "2 H* → H2*, with no saddle by assumption", "times": "7/2", "note": "Many starts of H2* fell apart as they relaxed on the learned potential PET-MAD, so the simulation lets it split and rejoin with no saddle, beside any path that has one. DFT didn't test that.", "reaction_energy_eV": {"rev-vdW-DF2": 0.99, "r²SCAN+rVV10": 1.2, "optB88-vdW": 0.89, "RPBE": 0.8}}, {"step": "H2* → H2(g)", "times": "7/2", "rev-vdW-DF2": [0.05, 0.05, 11.3, 11.2, 11.2], "r²SCAN+rVV10": [0.08, 0.08, 11.0, 11.0, 11.0], "optB88-vdW": [0.07, 0.07, 11.1, 11.1, 11.1], "RPBE": [-0.05, 0.0, 12.4, 12.1, 11.9], "log10_prefactor": 11.7}, {"step": "Rh* → Rh(s)", "reaction_energy_eV": {"rev-vdW-DF2": -0.83, "r²SCAN+rVV10": -0.84, "optB88-vdW": -0.76, "RPBE": -0.67}}]}, {"dose": "H2O", "sum": "CCHCHCC* + 12 H2O(g) + C* → 6 CO2(g) + 13 H2(g)", "steps": [{"step": "CCHCHCC* → CCHCHC* + C*", "rev-vdW-DF2": [-1.08, 0.86, 3.5, 5.0, 6.1], "r²SCAN+rVV10": [-1.31, 0.79, 4.2, 5.6, 6.6], "optB88-vdW": [-0.9, 0.99, 2.1, 3.8, 5.1], "RPBE": [-0.89, 0.99, 2.1, 3.9, 5.1], "bonds_at_the_saddle": "C–C 1.81 Å", "log10_prefactor": 12.5}, {"step": "CCHCHC* → CHCHC* + C*", "rev-vdW-DF2": [0.09, 1.32, -0.6, 1.8, 3.5], "r²SCAN+rVV10": [-0.02, 1.3, -0.4, 1.9, 3.6], "optB88-vdW": [0.11, 1.35, -0.9, 1.6, 3.3], "RPBE": [0.13, 1.38, -1.2, 1.3, 3.0], "bonds_at_the_saddle": "C–C 1.78 Å", "log10_prefactor": 13.4}, {"step": "CHCHC* → C2H2* + C*", "rev-vdW-DF2": [-1.18, 0.28, 10.6, 11.0, 11.3], "r²SCAN+rVV10": [-1.29, 0.26, 10.9, 11.2, 11.5], "optB88-vdW": [-1.09, 0.41, 9.1, 9.8, 10.3], "RPBE": [-1.07, 0.4, 9.3, 10.0, 10.4], "bonds_at_the_saddle": "C–C 1.74 Å", "log10_prefactor": 13.5}, {"step": "C2H2* → CHC* + H*", "rev-vdW-DF2": [0.09, 0.79, 6.3, 7.5, 8.4], "r²SCAN+rVV10": [-0.01, 0.75, 6.7, 7.9, 8.7], "optB88-vdW": [0.17, 0.86, 5.4, 6.9, 7.9], "RPBE": [0.16, 0.84, 5.7, 7.1, 8.1], "bonds_at_the_saddle": "C–H 1.54 Å", "log10_prefactor": 14.5}, {"step": "H2O(g) → H2O*", "times": "12", "rev-vdW-DF2": [-0.52, 0.0, 5.3, 5.2, 5.2], "r²SCAN+rVV10": [-0.65, 0.0, 5.3, 5.2, 5.2], "optB88-vdW": [-0.53, 0.0, 5.3, 5.2, 5.2], "RPBE": [-0.12, 0.0, 4.3, 4.3, 4.4]}, {"step": "CHC* → CH* + C*", "rev-vdW-DF2": [-0.84, 1.13, 1.2, 3.2, 4.6], "r²SCAN+rVV10": [-0.97, 1.11, 1.4, 3.4, 4.8], "optB88-vdW": [-0.72, 1.21, 0.3, 2.5, 4.0], "RPBE": [-0.74, 1.21, 0.4, 2.5, 4.1], "bonds_at_the_saddle": "C–C 1.92 Å", "log10_prefactor": 13.1}, {"step": "CH* → C* + H*", "rev-vdW-DF2": [-0.2, 0.64, 7.6, 8.6, 9.3], "r²SCAN+rVV10": [-0.31, 0.61, 8.0, 9.0, 9.6], "optB88-vdW": [-0.14, 0.74, 6.7, 7.8, 8.7], "RPBE": [-0.11, 0.73, 6.7, 7.9, 8.7], "bonds_at_the_saddle": "C–H 1.39 Å", "log10_prefactor": 14.3}, {"step": "2 H* → H2*, with no saddle by assumption", "times": "13", "values": "as above"}, {"step": "H2* → H2(g)", "times": "13", "values": "as above"}, {"step": "CO2* → CO2(g)", "times": "6", "rev-vdW-DF2": [0.43, 0.43, 11.8, 12.6, 13.1], "r²SCAN+rVV10": [0.75, 0.75, 8.4, 9.8, 10.7], "optB88-vdW": [0.4, 0.4, 12.2, 12.9, 13.1], "RPBE": [-0.47, 0.0, 13.0, 13.1, 13.1], "log10_prefactor": 16.4}, {"step": "H2O* + O* → 2 OH*", "times": "12", "rev-vdW-DF2": [-0.34, 0.0, 11.4, 11.2, 11.1], "r²SCAN+rVV10": [-0.41, 0.0, 11.3, 11.2, 11.0], "optB88-vdW": [-0.37, 0.0, 11.6, 11.4, 11.2], "RPBE": [-0.29, 0.0, 10.9, 10.8, 10.7], "bonds_at_the_saddle": "O–H 1.03 Å, H–O 1.56 Å", "log10_prefactor": 11.2}, {"step": "OH* → H* + O*", "times": "24", "rev-vdW-DF2": [0.03, 0.86, 5.6, 6.9, 7.8], "r²SCAN+rVV10": [-0.03, 0.95, 4.7, 6.1, 7.2], "optB88-vdW": [0.06, 0.92, 5.0, 6.4, 7.4], "RPBE": [0.17, 0.95, 4.6, 6.1, 7.1], "bonds_at_the_saddle": "O–H 1.44 Å", "log10_prefactor": 14.5}, {"step": "C* + O* → CO*", "times": "6", "rev-vdW-DF2": [-0.24, 1.76, -6.1, -2.8, -0.5], "r²SCAN+rVV10": [-0.05, 1.95, -8.1, -4.5, -2.0], "optB88-vdW": [-0.37, 1.76, -6.1, -2.8, -0.5], "RPBE": [-0.64, 1.67, -5.1, -2.0, 0.2], "bonds_at_the_saddle": "C–O 1.87 Å", "log10_prefactor": 12.6}, {"step": "CO* + O* → CO2*", "times": "6", "rev-vdW-DF2": [0.68, 0.94, 2.1, 3.9, 5.1], "r²SCAN+rVV10": [0.67, 1.07, 0.8, 2.8, 4.1], "optB88-vdW": [0.71, 0.95, 2.0, 3.8, 5.0], "RPBE": [0.76, 0.96, 2.0, 3.7, 5.0], "bonds_at_the_saddle": "O–C 1.75 Å", "log10_prefactor": 12.1}]}]}, "competing_reactions": {"fastest_steps_of_each_reactant_and_ligand": {"Rh(MeCp)(chd)*": [{"step": "Rh(MeCp)(chd)* + H* → Rh(chd)* + MeCpH*", "note": "Its top isn't a converged saddle, but is held where a learned potential's was.", "rev-vdW-DF2": [-2.19, 0.21, 10.7, 11.0, 11.3], "r²SCAN+rVV10": [-2.38, 0.22, 10.5, 10.9, 11.2], "optB88-vdW": [-2.2, 0.23, 10.4, 10.8, 11.1], "RPBE": [-1.29, 0.27, 10.0, 10.5, 10.8], "log10_prefactor": 12.8}, {"step": "Rh(MeCp)(chd)* → Rh(cyclo[C(CH2)CHCHCHCH])(chd)* + H*", "values": "as above"}, {"step": "Rh(MeCp)(chd)* → Rh(chd)* + (MeCp)*", "note": "Its top isn't a converged saddle, but is held where a learned potential's was.", "rev-vdW-DF2": [-2.93, 0.2, 10.0, 10.4, 10.6], "r²SCAN+rVV10": [-3.2, 0.23, 9.7, 10.1, 10.4], "optB88-vdW": [-2.9, 0.18, 10.2, 10.5, 10.7], "RPBE": [-1.94, 0.21, 9.9, 10.3, 10.6], "log10_prefactor": 12.1}, {"step": "Rh(MeCp)(chd)* → Rh(MeCp)(chd)(g)", "rev-vdW-DF2": [1.75, 1.75, -1.3, 1.9, 4.2], "r²SCAN+rVV10": [2.19, 2.19, -6.0, -2.0, 0.8], "optB88-vdW": [1.73, 1.73, -1.1, 2.1, 4.3], "RPBE": [-0.17, 0.0, 13.0, 13.1, 13.1], "log10_prefactor": 17.3}], "H2O*": [{"step": "H2O* + O* → 2 OH*", "values": "as above"}, {"step": "H2O* → H2O(g)", "rev-vdW-DF2": [0.52, 0.52, 9.7, 10.5, 11.0], "r²SCAN+rVV10": [0.65, 0.65, 8.3, 9.3, 10.0], "optB88-vdW": [0.53, 0.53, 9.6, 10.4, 10.9], "RPBE": [0.12, 0.12, 13.0, 13.1, 13.1], "log10_prefactor": 15.0}, {"step": "H2O* → OH* + H*", "rev-vdW-DF2": [-0.31, 0.62, 7.2, 7.9, 8.5], "r²SCAN+rVV10": [-0.44, 0.6, 7.4, 8.2, 8.7], "optB88-vdW": [-0.31, 0.66, 6.7, 7.6, 8.2], "RPBE": [-0.12, 0.86, 4.6, 5.8, 6.7], "bonds_at_the_saddle": "O–H 1.33 Å", "log10_prefactor": 13.4}], "(MeCp)*": [{"step": "(MeCp)* → cyclo[C(CH2)CHCHCHCH]* + H*", "rev-vdW-DF2": [-0.33, 0.34, 10.0, 10.4, 10.7], "r²SCAN+rVV10": [-0.43, 0.3, 10.4, 10.8, 11.0], "optB88-vdW": [-0.29, 0.41, 9.2, 9.8, 10.2], "RPBE": [-0.19, 0.46, 8.7, 9.4, 9.8], "bonds_at_the_saddle": "C–H 1.42 Å", "log10_prefactor": 13.4}], "chd*": [{"step": "chd* → cyclo[CH2CHCHCHCHCH]* + H*", "rev-vdW-DF2": [-0.64, 0.18, 12.1, 12.3, 12.4], "r²SCAN+rVV10": [-0.72, 0.16, 12.3, 12.5, 12.6], "optB88-vdW": [-0.59, 0.25, 11.3, 11.6, 11.9], "RPBE": [-0.49, 0.29, 10.9, 11.3, 11.6], "bonds_at_the_saddle": "C–H 1.44 Å", "log10_prefactor": 13.9}, {"step": "chd* → chd(g)", "rev-vdW-DF2": [2.68, 2.68, -10.4, -5.4, -2.0], "r²SCAN+rVV10": [3.12, 3.12, -15.1, -9.3, -5.3], "optB88-vdW": [2.59, 2.59, -9.4, -4.6, -1.3], "RPBE": [1.02, 1.02, 7.3, 9.2, 10.5], "log10_prefactor": 18.1}]}, "the_precursor_alone": {"about": "One dose and purge of the precursor on the clean face at 400 °C, in rev-vdW-DF2's simulation.", "gases_given_off_less_taken_up_per_nm2": {"H2(g)": 8.6, "Rh(MeCp)(chd)(g)": -1.8, "C6H6(g)": 1.3, "cyclo[C(CH2)CHCHCHCH](g)": 0.0056}, "left_on_each_nm2": {"C*": 8.9, "CCHCHCC*": 0.71, "CCHCHC*": 0.19, "CCCHCHCC*": 0.07}, "one_of_its_routes": "Rh(MeCp)(chd)(g) → Rh(s) + C6H6(g) + CCHCHCC* + 7/2 H2(g) + C*", "steps": [{"step": "Rh(MeCp)(chd)(g) → Rh(MeCp)(chd)*", "values": "as above"}, {"step": "Rh(MeCp)(chd)* → Rh(cyclo[C(CH2)CHCHCHCH])(chd)* + H*", "values": "as above"}, {"step": "Rh(cyclo[C(CH2)CHCHCHCH])(chd)* → Rh(chd)* + cyclo[C(CH2)CHCHCHCH]*", "values": "as above"}, {"step": "Rh(chd)* → Rh(cyclo[CH2CHCHCHCHCH])* + H*", "values": "as above"}, {"step": "Rh(cyclo[CH2CHCHCHCHCH])* → Rh* + cyclo[CH2CHCHCHCHCH]*", "values": "as above"}, {"step": "cyclo[CH2CHCHCHCHCH]* → C6H6* + H*", "values": "as above"}, {"step": "cyclo[C(CH2)CHCHCHCH]* → cyclo[C(CH)CHCHCHCH]* + H*", "values": "as above"}, {"step": "C6H6* → C6H6(g)", "values": "as above"}, {"step": "cyclo[C(CH)CHCHCHCH]* → cyclo[C(C)CHCHCHCH]* + H*", "values": "as above"}, {"step": "cyclo[C(C)CHCHCHCH]* → CHCHCHCHCC*", "values": "as above"}, {"step": "CHCHCHCHCC* → CCHCHCHCC* + H*", "values": "as above"}, {"step": "CCHCHCHCC* → CCCHCHCC* + H*", "values": "as above"}, {"step": "CCCHCHCC* → CCHCHCC* + C*", "values": "as above"}, {"step": "2 H* → H2*, with no saddle by assumption", "times": "7/2", "values": "as above"}, {"step": "H2* → H2(g)", "times": "7/2", "values": "as above"}, {"step": "Rh* → Rh(s)", "values": "as above"}]}, "by_thermodynamics": {"about": "Each reactant's most favourable overall reaction by itself or with the film, whatever its rate, among the calculated solids and this network's gases, by rev-vdW-DF2's free energy at 300 °C.", "Rh(MeCp)(chd)": {"reaction": "Rh(MeCp)(chd)(g) → Rh(s) + 33/4 C(s) + 15/4 CH4(g)", "electronic energy, and free energy at 200, 300 and 400 °C with each gas at 1 bar, in eV": {"rev-vdW-DF2": [-4.95, -6.7, -7.03, -7.34], "r²SCAN+rVV10": [-5.11, -6.86, -7.19, -7.49], "optB88-vdW": [-5.15, -6.9, -7.22, -7.53], "RPBE": [-4.02, -5.77, -6.1, -6.41]}, "agreement": "The functionals agree on the sign at 300 °C, where they differ by up to 1.12 eV, or 16% of its mean size."}, "H2O": "none"}, "decomposition_in_the_gas": {"method": "Single points in Gaussian bases in our DFT code, on PBE0-D3(BJ) structures, for the single steps that a search with the learned potential OrbMol-v2 found likeliest. Saddles have transition-state theory's rates, and bonds that break without one a ceiling, from rejoining at every collision. The rates are for 10 Pa of the vapour in 100 Pa of N2, and are forward ones alone, so less is lost where the products rejoin. Surfaces, chains and routes of several steps aren't counted, and can be far faster. Against 5 measured rates of silanes' and aluminium alkyls' eliminations at high pressure, the rates were off by a mean factor of 18.1 in ωB97M-V, 19.8 in PBE0-D3(BJ) and 86.0 in r²SCAN-D4. As free-energy barriers, in ωB97M-V, 8 differences between them of over 0.2 eV (0.68 on average) were 29% off, and 100% had the right sign. So ωB97M-V missed our pass mark (tenfold, with differences under 50% off and 85% right in sign). No transition metal's rate was checked, nor the slowing at low pressure. These rates aren't in the simulation.", "Rh(MeCp)(chd)": {"fastest_at_400_°C": "Rh(MeCp)(chd) → Rh(MeCp) + chd", "doubts": ["A cyclic diene can pass its hydrogens to the metal and on to another ligand, or lose them as H2, in several steps, which the total lacks.", "Some of these results are doubtful; see the notes after them."], "log10 of a ceiling on the calculated channels' forward rate per second at 200, 300 and 400 °C": {"ωB97M-V": [-13.5, -7.5, -3.3], "PBE0-D3(BJ)": [-15.7, -9.3, -4.8], "r²SCAN-D4": [-18.0, -11.2, -6.4], "ωB97M(2)": [-20.7, -13.4, -8.3], "CCSD(T)": [-19.2, -12.2, -7.3]}, "notes_on_the_results": {"doubts": ["The fastest channel, Rh(MeCp)(chd) → Rh(MeCp) + chd, needs a change of spin, so its real rate may be lower by many powers of ten.", "ωB97M-V's energy of Rh(MeCp)(chd) → Rh(MeCp) + chd is 52 kJ/mol below CCSD(T)'s 373 (both electronic), so the main value is unsure."]}}, "H2O": {"fastest_at_400_°C": "H2O → OH + H", "log10 of a ceiling on the calculated channels' forward rate per second at 200, 300 and 400 °C": {"ωB97M-V": [-45.4, -36.0, -29.4], "PBE0-D3(BJ)": [-44.1, -35.0, -28.5], "r²SCAN-D4": [-44.1, -34.9, -28.5], "ωB97M(2)": [-45.7, -36.3, -29.6], "CCSD(T)": [-45.7, -36.3, -29.6]}}}}, "simulated_growth": {"about": "Simulated every 25 °C. Growth is the metal's atoms a nm² in the last cycle, and counts from 0.15. It's unlimited, as in chemical vapour deposition, if it's over 30 or if a dose of the precursor by itself still deposits over a quarter as much after 200 to 1,900 s of it, on the shared steps, which lack any traps or routes that this cycle's add. That deposit may then still be changing, by tenfold or more. What one reactant deposits otherwise is named at about that share, and etching is a net loss of the metal. Such rates assume an endless supply of gas. Self-limited growth needn't be saturated, since the cycle may clear the residues that stop a reactant by itself. A window is where growth is self-limited, the metal's share of the deposit is within 9 at.% of the film's, the precursor doesn't go on depositing with its residues, and no foreign solid is named. One is named only if it's favoured at the end of every dose (in unlimited growth, of the precursor's), among the elements and the incomplete set of compounds, nearly all binary, that were calculated. The face also has to hold over one atom a nm² of each of its foreign elements, even if only in whole ligands, so a solid may be favoured within a window too. Of several, the one that gains most for each of its atoms is named, though another may be more stable. Where the cycles swing, and no solid passes that test in all of them, one that passes it in over half of them is named. All four functionals put every checked deposition from a halide, a carbonyl or RuO4 too far uphill, by about half of its enthalpy's mean size, so a lack of growth, or etching, may be false even where they agree.", "doubt": "The precursor's carbon has no sink in the model's main runs, so any that stays shuts the face, and limits the growth by assumption. A lack of deposition by the precursor alone, or a window's upper end, is therefore no sign that it's stable. In the other limit, if its carbon can also become graphite with no barrier, which may be too easy, the precursor alone first goes on depositing at 275 °C in rev-vdW-DF2. Only bare C atoms and chains become graphite, so any other fragments can jam the face, and delay that by over 100 K. Near or below the simulated amounts of O*, DFT's layers rebuild the face or react, so their saturation is unsure, and a real face may go on reacting. Whether rev-vdW-DF2 has a window rests on which adsorbates are assumed to crowd each other.", "rev-vdW-DF2": {"outcomes": {"50 to 200 °C": "no growth of Rh, with solid C favoured", "225 to 650 °C": "self-limited growth"}, "°C": [100, 150, 200, 250, 300, 350, 400], "Rh in a cycle": [0, 0, 0, 1.0, 2.6, 2.1, 1.8], "Rh from the precursor alone, with no sink for its carbon": [0, 0, 0, 0, 0, 0, 0], "Rh from the precursor alone, if its residues can form solids, and its carbon graphite, with no barrier": [0, 0.0087, 0, 0, 4.0, 12, 140], "C left in broken ligands by its first dose": [17, 17, 17, 17, 16, 14, 14], "at_200_°C_where_the_cycles_give_no_growth": {"left_on_each_nm2": {"O*": 8.4, "CCHCHC*": 4.6}, "most_limiting_step": "CCHCHC* → CHCHC* + C*, in the dose and purge of H2O. Its barrier on the bare face is 1.32 eV. Made ten times faster both ways, it raises the growth a few cycles later from 9.8e-05 to 0.0007, the most of 26 tried that pile up no residue. Over the last 20 of 200 more cycles the mean growth is 0.00073 with that haste, and 8.4e-05 without."}}, "r²SCAN+rVV10": {"outcomes": {"50 to 225 °C": "no growth of Rh, with solid C favoured", "250 °C": "no growth of Rh", "275 to 650 °C": "self-limited growth"}, "°C": [100, 150, 200, 250, 300, 350, 400], "Rh in a cycle": [0, 0, 0, 0.09, 2.0, 2.9, 2.7], "Rh from the precursor alone, with no sink for its carbon": [0, 0, 0, 0, 0, 0, 0], "Rh from the precursor alone, if its residues can form solids, and its carbon graphite, with no barrier": [0, 0, 0.015, 0, 1.3, 4.9, 28], "C left in broken ligands by its first dose": [18, 19, 19, 19, 17, 17, 16], "at_250_°C_where_the_cycles_give_no_growth": {"left_on_each_nm2": {"O*": 7.7, "CCHCHC*": 4.4, "C*": 0.36}, "most_limiting_step": "C* + O* → CO*, in the dose and purge of H2O. Its barrier on the bare face is 1.95 eV. Made ten times faster both ways, it raises the growth a few cycles later from 0.09 to 0.71, the most of 31 tried that pile up no residue. Over the last 20 of 200 more cycles the mean growth is 0.8 with that haste, and 0.09 without."}}, "optB88-vdW": {"outcomes": {"50 to 200 °C": "no growth of Rh, with solid C favoured", "225 to 650 °C": "self-limited growth"}, "°C": [100, 150, 200, 250, 300, 350, 400], "Rh in a cycle": [0, 0, 0, 1.5, 2.8, 2.7, 2.5], "Rh from the precursor alone, with no sink for its carbon": [0, 0, 0, 0, 0, 0, 0], "Rh from the precursor alone, if its residues can form solids, and its carbon graphite, with no barrier": [0, 0.013, 0, 0.0078, 4.5, 9.1, 110], "C left in broken ligands by its first dose": [17, 18, 18, 17, 17, 17, 16], "at_200_°C_where_the_cycles_give_no_growth": {"left_on_each_nm2": {"O*": 8.5, "CCHCHC*": 4.6, "CCHCHCC*": 0.059}, "most_limiting_step": "Rh(MeCp)(chd)* → Rh(cyclo[C(CH2)CHCHCHCH])(chd)* + H*, in the dose and purge of Rh(MeCp)(chd). Its barrier on the bare face is 0.42 eV. Made ten times faster both ways, it raises the growth a few cycles later from 0.0015 to 0.0034, the most of 15 tried that pile up no residue. Over the last 20 of 200 more cycles the mean growth is 0.0026 with that haste, and 0.0015 without."}}, "RPBE": {"outcomes": {"50 to 650 °C": "no growth of Rh"}, "°C": [100, 150, 200, 250, 300, 350, 400], "Rh in a cycle": [0, 0, 0, 0, 0, 0, 0], "Rh from the precursor alone, with no sink for its carbon": [0, 0, 0, 0, 0, 0, 0], "Rh from the precursor alone, if its residues can form solids, and its carbon graphite, with no barrier": [0, 0, 0, 0, 0, 0, 0], "C left in broken ligands by its first dose": [0, 0, 0, 0, 0, 0.0065, 0.012], "at_400_°C_where_the_cycles_give_no_growth": {"left_on_each_nm2": {"O*": 7.8}, "most_limiting_step": "Rh(MeCp)(chd)* → Rh(chd)* + (MeCp)*, in the dose and purge of Rh(MeCp)(chd). Its barrier on the bare face is 0.21 eV. Made ten times faster both ways, it raises the growth a few cycles later from 0.002 to 0.014, the most of 27 tried that pile up no residue. Over the last 20 of 200 more cycles the mean growth is 0.014 with that haste, and 0.002 without."}}, "rev-vdW-DF2, if every adsorbate crowds every other": {"50 to 425 °C": "no growth of Rh, with solid C favoured", "450 to 525 °C": "self-limited growth, with solid C favoured", "550 to 650 °C": "self-limited growth"}}, "one_simulated_cycle": {"about": "Cycle 4 of rev-vdW-DF2's simulation at 325 °C, on each nm². Only the largest amounts are given.", "doses": [{"dose": "Rh(MeCp)(chd)", "gases_given_off_less_taken_up": {"H2O(g)": 7.0, "Rh(MeCp)(chd)(g)": -2.4, "C6H6(g)": 2.3, "H2(g)": 1.8, "CO(g)": 0.48, "CO2(g)": 0.29}, "left_after_its_purge": {"C*": 3.6, "CCHCHC*": 1.3, "CCHCHCC*": 1.1, "O*": 0.3}}, {"dose": "H2O", "gases_given_off_less_taken_up": {"H2(g)": 39, "H2O(g)": -37, "CO2(g)": 14}, "left_after_its_purge": {"O*": 8.3}}]}, "simulated_window_up_to_400_°C": {"rev-vdW-DF2": "225 to 400 °C", "r²SCAN+rVV10": "275 to 400 °C", "optB88-vdW": "225 to 400 °C", "RPBE": "none", "agreement": "The functionals disagree on whether there is one.", "rev-vdW-DF2, if every adsorbate crowds every other": "none", "what the precursor's own deposition leaves of each window if its carbon can also become graphite with no barrier": {"rev-vdW-DF2": "225 to 250 °C", "r²SCAN+rVV10": "275 °C", "optB88-vdW": "225 to 250 °C"}, "caveat": "Within rev-vdW-DF2's window, a long dose of the precursor by itself favours solid C. It might go on decomposing on that solid, which the model can't show, so a real window may end far lower.", "solids_within_a_cycle": "At 325 °C rev-vdW-DF2 favours solid C after Rh(MeCp)(chd), by 0.63 eV an atom. The model keeps such atoms on top, for another dose to remove, so a real film may be less pure, or that solid."}}